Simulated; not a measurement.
{"formula": "PbPdSi(P2O7)2", "space_group": "P2_1/m", "property": "spin–orbit splittings at the band edges", "method": {"name": "r²SCAN with spin–orbit coupling", "program": "dft", "known_error": "In our tests on 11 semiconductors with no atom heavier than tellurium, r²SCAN's split-off energies were typically 5% under the measured ones (in Carrier and Wei, arXiv:cond-mat/0403409), while its gaps are usually too narrow, and its spin splittings have had only one test against measurement (Sakano et al., arXiv:1205.3005)."}, "notes": ["The bands, and so the gap, were made self-consistent with spin–orbit coupling, with no atom moved.", "The crystal has an inversion, which with time reversal keeps every level twofold, so no band's spins are split.", "Coordinates of k are in the reciprocal axes of the conventional cell.", "The remaining notes are on the crystal's structure and ground state.", "In our tests on compounds of Rh, Ir, Pd, Pt or Au with oxygen or a halogen, the gap in r²SCAN was typically 30 to 50% narrower than HSE06's, which may itself be too wide."], "values": {"r²SCAN_gap_without_the_coupling_eV": 2.3, "r²SCAN_gap_with_the_coupling_eV": 2.28, "valence_top_at": "zone-boundary point k = (0.5, 0, −0.5)", "conduction_bottom_at": "zone-boundary point k = (0, 0, 0.5)", "valence_spin_splitting_meV": 0, "valence_spin_splitting_coefficient_α_eV_Å": 0, "conduction_spin_splitting_meV": 0, "conduction_spin_splitting_coefficient_α_eV_Å": 0}, "structure": {"cell": {"a": 4.613, "b": 17.258, "c": 6.457, "beta": 102.1}, "sites": [["Pb", "2e", 0.1152, 0.25, 0.8623], ["Pd", "2e", 0.6236, 0.25, 0.3571], ["Si", "2a", 0, 0, 0], ["P", "4f", 0.1203, 0.1232, 0.3518], ["P", "4f", 0.432, 0.0861, 0.7774], ["O", "4f", 0.0655, 0.5683, 0.8059], ["O", "4f", 0.0677, 0.6702, 0.5247], ["O", "4f", 0.1578, 0.074, 0.872], ["O", "4f", 0.314, 0.1716, 0.236], ["O", "4f", 0.3271, 0.0718, 0.5268], ["O", "4f", 0.3442, 0.522, 0.159], ["O", "4f", 0.4652, 0.6685, 0.1859]], "relaxed_in": "r²SCAN", "starting_structure": "a calculated one from the Materials Project"}, "ground_state": {"method": "r²SCAN", "program": "dft", "energy_above_hull_meV_per_atom": 0, "magnetic_order": "none"}, "notes_on_the_results": {"notes": ["Without the coupling, neither edge is a threefold level that lies clear of the other bands, so no split-off energy is given."]}, "run_times": {"this_property": ["r²SCAN+SOC single point with band energies (42 atoms, 20 k-points, with a search for the band edges over many further k-points): 39 s on 16 vCPUs (AMD EPYC)."]}}